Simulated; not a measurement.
{"material": "amorphous SiO₂/largely crystalline HfO₂ with an oxide layer of 50% Gd and 50% Sm", "family": "dipole layers between amorphous silica and largely crystalline hafnia", "design": {"dopant": "Sm", "codopant": "Gd", "share": 50}, "added_cations_1e14_per_cm2": {"Gd": 3.63, "Sm": 3.63}, "method": "Learned potentials made this structure. NEP89 quenched the two films, and PET-MAD relaxed them, and then, with every mass set to 25 u, melted the middle of the stack at 5000 K, held it at 3200 K for 4.5 ps, cooled it to 1400 K in 9 ps and then to 100 K, and relaxed it. r²SCAN in VASP at 420 eV (PAW, Γ point, dipole correction) then relaxed it for up to 12 steps, towards 0.12 eV/Å. Atoms tagged 0 stayed where the potentials put them, and those tagged 2 moved as one body. A threshold shift is the vacuum step of a blank, which is the same stack with a layer of HfO₂, less this stack's. The learned potential is poor for open 4f shells, so it melted Y in place of Gd, and only the DFT relaxation tells the two apart. There Gd is trivalent, with its 4f electrons held in the core, so their levels are left out of the gap. The learned potential is poor for open 4f shells, so it melted Y in place of Sm, and only the DFT relaxation tells the two apart. There Sm is trivalent, with its 4f electrons held in the core, so their levels are left out of the gap. Our DFT code has no PAW file of Eu, Gd or Yb with 4f in the core, so VASP calculated these cells. The undoped ones are our DFT code's.", "check_against_measurements": "This method missed its check: for six elements, differences between mean shifts were 0.32 V off, where 0.25 was allowed and predicting no change gives 0.44. That supports a large change's direction, and not its size. The other quantities are unchecked. Measured with Gd alone, in other stacks: about −0.35 V from a cap of unknown dose, though +0.11 V without the gate's silicon overlayer (Caraveo-Frescas et al., Applied Physics Letters, 2012). No measured shift was compared for Sm.", "limits": "There is no silicon channel, gate metal or fixed charge, and the layer was put at the interface by hand. The potentials have no explicit long-range electrostatics. PET-MAD's energies favour large dipoles more than r²SCAN's do, so it probably exaggerates differences between layers. The slab's free faces can set its gap. The melt's height is fixed by an assumed volume for each oxide, which the added thickness mostly repeats.", "note": "This is one small glass. Its step scatters from glass to glass by 0.6 to 1.2 V, depending on the layer, so only the mean of many is a prediction. A state's shares are of its weight inside VASP's PAW spheres, and another division would give other shares.", "caution": "Some of these results are doubtful; see the notes after them.", "zero_of_the_shifts": "The blank only adds HfO₂ to HfO₂, which should shift nothing, yet its vacuum step lies 0.26 ± 0.05 V from that of the stack with no layer, for an unknown cause. So the zero of these shifts is unsure by about that much, and those from the blank were mostly more negative than the measured ones.", "threshold_shift_of_all_cells_V": {"mean": -0.564, "standard_error": 0.083, "cells": 127, "mean_from_the_stack_with_no_layer": -0.296}, "r2SCAN": {"vacuum_step_hafnia_less_silica_eV": -0.955, "slab_gap_eV": 4.228, "highest_filled_state_shares": {"O": 0.92, "Si": 0.0, "Hf": 0.05, "Sm": 0.02, "Gd": 0.01}, "lowest_empty_state_shares": {"O": 0.2, "Si": 0.02, "Hf": 0.62, "Sm": 0.05, "Gd": 0.11}, "threshold_shift_V": -0.705, "largest_force_left_eV_per_angstrom": 0.406, "dopants": {"Gd": {"effective_coordination_number": 5.36, "oxygen_bond_angstrom": 2.34, "share_of_its_oxygens_on_Si": 0.3, "share_of_its_oxygens_on_Hf": 0.5}, "Sm": {"effective_coordination_number": 5.26, "oxygen_bond_angstrom": 2.317, "share_of_its_oxygens_on_Si": 0.32, "share_of_its_oxygens_on_Hf": 0.53}}, "Si_O_Si_bridges": 45, "oxygens_on_one_Si": 6, "O_O_bonds": 0}, "structure_from_the_learned_potentials": {"cell_angstrom": [10.5, 10.5, 29.0], "elements": "O O O O O O Si O O O O Si O Si O O O O O O Si Si O O O Si O O Si Si O O Si O O O Si Si O O O Si O Si O Si O O O O O Si Si Si O O Si Si O Si O Si O Si O O O Si O O O Si O Hf Hf O O Hf O Hf Hf O O Hf O O Hf O O O O O Hf Hf Hf O O O O O O Hf O Hf O O O Hf O Hf O Hf Hf Hf O O Hf O O O O O O Hf O O O O O O O O Hf O O O Hf Hf O O Hf Hf O O O O O Sm Gd O O Sm O O Gd Sm O O O O Sm Gd Gd O", "tags": "01110010100100101010101110010100001011001011010001100111001001001101110112221122112222222111111122212222122211122111112121111222112112212122211111111111111111111111", "positions_angstrom": [[5.513, 0.102, 5.391], [9.827, 0.886, 9.927], [10.078, 5.28, 11.78], [6.381, 7.499, 10.246], [1.048, 9.253, 6.155], [4.401, 6.578, 8.279], [4.353, 3.647, 9.529], [0.268, 1.223, 5.35], [5.983, 1.392, 12.479], [9.171, 1.807, 7.336], [7.974, 6.078, 5.222], [5.747, 2.492, 13.706], [6.774, 4.021, 6.2], [9.333, 6.546, 7.964], [9.662, 2.618, 12.085], [2.059, 8.61, 8.468], [9.002, 10.478, 12.254], [5.366, 3.629, 8.282], [9.29, 6.445, 9.532], [2.837, 3.448, 8.842], [5.096, 7.691, 9.26], [8.251, 4.642, 6.0], [4.564, 4.881, 10.594], [6.749, 8.405, 12.807], [5.15, 9.652, 15.411], [6.03, 10.327, 8.405], [4.247, 4.987, 6.237], [6.042, 0.167, 10.022], [10.263, 1.562, 8.489], [2.186, 8.197, 10.035], [8.074, 7.434, 7.409], [4.642, 2.486, 5.983], [9.298, 1.867, 5.716], [9.106, 3.44, 5.279], [0.994, 0.886, 12.241], [2.879, 0.58, 5.89], [5.168, 1.023, 11.144], [0.216, 3.889, 12.31], [4.71, 0.629, 7.865], [7.489, 8.835, 5.295], [3.806, 0.27, 11.736], [4.408, 0.924, 6.275], [1.056, 7.112, 10.576], [2.229, 0.408, 11.305], [7.22, 0.104, 7.352], [5.067, 5.238, 12.134], [5.75, 8.758, 8.168], [9.016, 5.047, 7.39], [2.831, 7.26, 6.334], [2.166, 1.418, 10.072], [1.762, 9.424, 10.952], [1.318, 0.357, 6.27], [1.547, 7.996, 7.061], [1.676, 2.943, 9.843], [5.151, 3.92, 13.085], [1.509, 3.652, 11.309], [7.268, 7.373, 5.976], [4.265, 6.544, 6.657], [4.085, 6.216, 12.959], [5.257, 3.793, 6.669], [1.049, 0.831, 7.807], [7.151, 7.306, 11.674], [5.643, 7.14, 6.015], [7.098, 10.354, 5.74], [4.691, 2.367, 10.434], [3.806, 7.999, 10.252], [0.276, 7.023, 7.344], [9.946, 1.044, 11.59], [6.619, 5.83, 12.104], [0.3, 3.025, 9.01], [8.124, 0.929, 5.078], [10.027, 6.626, 10.934], [2.01, 1.941, 19.631], [0.426, 1.872, 23.491], [0.427, 7.126, 23.489], [5.679, 3.025, 23.913], [2.134, 7.145, 19.528], [5.662, 3.539, 18.427], [9.18, 8.276, 23.914], [9.177, 9.711, 22.386], [0.468, 0.611, 19.879], [9.227, 9.898, 20.257], [2.171, 8.274, 23.916], [7.426, 7.128, 23.494], [7.426, 0.622, 21.905], [3.926, 0.622, 21.903], [2.176, 4.46, 22.393], [5.677, 8.276, 23.922], [9.177, 5.834, 23.863], [5.654, 4.738, 20.168], [0.519, 4.527, 18.134], [0.07, 7.264, 17.799], [5.717, 8.705, 18.627], [0.577, 0.623, 16.413], [7.447, 0.961, 19.723], [9.204, 4.689, 20.166], [7.43, 3.348, 22.098], [3.926, 5.873, 21.908], [0.43, 5.865, 21.91], [5.554, 6.687, 15.188], [0.428, 3.339, 22.1], [3.926, 7.124, 23.494], [5.674, 0.584, 23.86], [2.175, 9.709, 22.384], [5.674, 1.966, 20.015], [0.426, 8.589, 22.091], [2.179, 5.832, 23.864], [5.678, 4.465, 22.388], [9.367, 1.94, 19.665], [3.957, 0.79, 19.757], [9.21, 7.243, 20.015], [5.676, 9.713, 22.39], [9.18, 4.463, 22.392], [7.442, 6.13, 19.858], [5.74, 7.291, 20.098], [8.983, 4.522, 16.216], [2.265, 3.37, 18.298], [5.65, 9.962, 20.258], [2.174, 3.021, 23.921], [9.816, 2.155, 16.934], [3.927, 3.347, 22.103], [2.127, 4.686, 20.245], [1.941, 2.157, 16.64], [3.906, 6.122, 19.73], [7.43, 7.459, 18.062], [9.175, 0.582, 23.858], [3.927, 8.596, 22.105], [0.426, 0.615, 21.906], [7.446, 4.866, 18.314], [4.114, 9.984, 18.2], [7.425, 5.874, 21.91], [5.669, 4.334, 16.52], [9.129, 8.629, 18.583], [9.177, 3.024, 23.918], [5.675, 5.834, 23.862], [4.107, 2.163, 18.095], [7.427, 1.878, 23.487], [0.47, 5.967, 19.697], [7.426, 8.596, 22.103], [2.175, 0.579, 23.856], [3.925, 1.874, 23.489], [9.061, 3.495, 18.245], [2.186, 10.024, 20.287], [0.162, 10.055, 18.089], [7.322, 2.341, 18.169], [4.566, 2.154, 14.732], [9.763, 0.342, 14.964], [9.181, 2.702, 14.848], [2.364, 8.12, 17.471], [7.46, 9.953, 18.348], [9.074, 7.353, 15.139], [7.238, 5.936, 16.304], [2.126, 9.88, 16.064], [8.833, 7.503, 11.723], [8.682, 9.162, 13.884], [4.864, 8.245, 13.947], [7.187, 2.725, 14.34], [3.761, 4.703, 18.258], [4.324, 7.324, 18.046], [0.335, 4.041, 13.915], [3.944, 0.731, 16.232], [4.114, 5.126, 15.227], [0.123, 5.975, 15.856], [2.313, 6.417, 15.919]]}, "structure_after_r2SCAN": {"cell_angstrom": [10.5, 10.5, 29.0], "elements": "O O O O O O Si O O O O Si O Si O O O O O O Si Si O O O Si O O Si Si O O Si O O O Si Si O O O Si O Si O Si O O O O O Si Si Si O O Si Si O Si O Si O Si O O O Si O O O Si O Hf Hf O O Hf O Hf Hf O O Hf O O Hf O O O O O Hf Hf Hf O O O O O O Hf O Hf O O O Hf O Hf O Hf Hf Hf O O Hf O O O O O O Hf O O O O O O O O Hf O O O Hf Hf O O Hf Hf O O O O O Sm Gd O O Sm O O Gd Sm O O O O Sm Gd Gd O", "tags": "01110010100100101010101110010100001011001011010001100111001001001101110112221122112222222111111122212222122211122111112121111222112112212122211111111111111111111111", "positions_angstrom": [[5.513, 0.102, 5.391], [9.812, 0.846, 9.923], [10.156, 5.336, 11.85], [6.422, 7.455, 10.156], [1.048, 9.253, 6.155], [4.401, 6.578, 8.279], [4.359, 3.603, 9.518], [0.268, 1.223, 5.35], [6.114, 1.294, 12.368], [9.171, 1.807, 7.336], [7.974, 6.078, 5.222], [6.089, 2.411, 13.56], [6.774, 4.021, 6.2], [9.333, 6.546, 7.964], [9.752, 2.671, 11.949], [2.059, 8.61, 8.468], [8.993, 10.646, 12.472], [5.366, 3.629, 8.282], [9.364, 6.37, 9.526], [2.837, 3.448, 8.842], [5.11, 7.685, 9.247], [8.251, 4.642, 6.0], [4.661, 4.827, 10.543], [6.683, 8.238, 12.715], [6.348, 9.413, 15.133], [6.03, 10.327, 8.405], [4.247, 4.987, 6.237], [6.048, 0.124, 10.008], [10.263, 1.562, 8.489], [2.215, 8.208, 10.036], [8.074, 7.434, 7.409], [4.642, 2.486, 5.983], [9.298, 1.867, 5.716], [9.106, 3.44, 5.279], [0.997, 0.907, 12.249], [2.879, 0.58, 5.89], [5.184, 0.979, 11.119], [0.333, 3.908, 12.199], [4.71, 0.629, 7.865], [7.489, 8.835, 5.295], [3.807, 0.296, 11.746], [4.408, 0.924, 6.275], [1.111, 7.109, 10.574], [2.233, 0.414, 11.312], [7.22, 0.104, 7.352], [5.327, 5.142, 12.01], [5.75, 8.758, 8.168], [9.016, 5.047, 7.39], [2.831, 7.26, 6.334], [2.137, 1.403, 10.062], [1.775, 9.43, 10.955], [1.318, 0.357, 6.27], [1.547, 7.996, 7.061], [1.682, 2.93, 9.801], [5.566, 3.84, 12.935], [1.606, 3.728, 11.203], [7.268, 7.373, 5.976], [4.265, 6.544, 6.657], [4.338, 6.075, 12.851], [5.257, 3.793, 6.669], [1.049, 0.831, 7.807], [7.224, 7.266, 11.562], [5.643, 7.14, 6.015], [7.098, 10.354, 5.74], [4.681, 2.31, 10.403], [3.832, 8.018, 10.242], [0.276, 7.023, 7.344], [9.924, 1.04, 11.581], [6.869, 5.712, 11.877], [0.285, 3.018, 9.007], [8.124, 0.929, 5.078], [10.078, 6.642, 10.929], [2.618, 1.364, 19.27], [1.041, 1.271, 23.059], [1.042, 6.526, 23.057], [6.294, 2.424, 23.48], [2.707, 6.566, 19.248], [6.324, 2.996, 18.08], [9.795, 7.676, 23.482], [9.792, 9.111, 21.953], [1.086, 0.06, 19.461], [9.863, 9.325, 19.82], [2.786, 7.674, 23.483], [8.041, 6.527, 23.062], [8.041, 0.022, 21.472], [4.541, 0.022, 21.47], [2.792, 3.86, 21.96], [6.292, 7.675, 23.49], [9.792, 5.233, 23.43], [6.186, 4.179, 19.757], [1.128, 4.017, 17.79], [0.66, 6.754, 17.518], [6.31, 8.173, 18.263], [1.239, 0.119, 16.005], [8.089, 0.406, 19.316], [9.839, 4.118, 19.78], [8.045, 2.748, 21.666], [4.542, 5.273, 21.475], [1.045, 5.265, 21.478], [5.897, 6.288, 15.073], [1.043, 2.739, 21.668], [4.541, 6.524, 23.062], [6.289, -0.016, 23.427], [2.79, 9.109, 21.952], [6.326, 1.38, 19.625], [1.041, 7.989, 21.659], [2.794, 5.232, 23.432], [6.293, 3.864, 21.956], [9.977, 1.368, 19.289], [4.569, 0.267, 19.384], [9.783, 6.688, 19.63], [6.291, 9.112, 21.958], [9.795, 3.862, 21.959], [8.024, 5.618, 19.478], [6.311, 6.723, 19.708], [9.59, 4.025, 15.977], [2.831, 2.851, 17.969], [6.26, 9.392, 19.86], [2.79, 2.421, 23.488], [10.541, 1.635, 16.665], [4.542, 2.747, 21.671], [2.769, 4.089, 19.837], [2.579, 1.664, 16.3], [4.475, 5.574, 19.321], [7.999, 6.945, 17.758], [9.79, -0.019, 23.426], [4.542, 7.995, 21.673], [1.041, 0.015, 21.474], [8.048, 4.328, 17.996], [4.745, 9.513, 17.812], [8.04, 5.274, 21.478], [6.219, 3.836, 16.275], [9.714, 8.082, 18.184], [9.792, 2.423, 23.485], [6.29, 5.233, 23.43], [4.697, 1.716, 17.821], [8.042, 1.278, 23.055], [1.042, 5.429, 19.329], [8.041, 7.996, 21.671], [2.79, -0.021, 23.424], [4.54, 1.274, 23.056], [9.696, 2.991, 17.894], [2.794, 9.426, 19.835], [0.878, 9.485, 17.647], [7.955, 1.813, 17.772], [4.842, 2.186, 14.562], [10.214, -0.193, 14.832], [9.642, 2.18, 14.545], [2.858, 7.779, 17.307], [8.074, 9.43, 17.934], [9.334, 7.06, 15.012], [7.766, 5.473, 15.935], [2.928, 9.431, 15.53], [8.878, 7.554, 11.624], [8.404, 9.056, 14.1], [4.867, 7.911, 14.125], [7.538, 2.501, 14.202], [4.222, 4.268, 17.735], [4.841, 6.874, 17.732], [0.684, 3.898, 13.761], [4.694, 0.389, 15.888], [4.489, 4.661, 15.205], [0.601, 5.672, 15.471], [2.792, 6.224, 15.613]]}, "notes_on_the_results": {"known_limit": "Where our DFT code holds a lanthanide's 4f shell in the core, it uses pslibrary's PAW files with an added f projector. That projector was set by agreement with VASP, so a repeat in VASP isn't wholly independent. "}, "run_times": ["melt and quench of 2 cells with the learned potential PET-MAD, 64 runs (164 atoms): 3,923 to 6,856 s each on 4 vCPUs (AMD EPYC).", "r²SCAN relaxation in VASP, 127 runs (164 atoms): 1,276 to 7,498 s each on 16 vCPUs (AMD EPYC, Intel Xeon).", "HSE06 single point in VASP, 4 runs (164 atoms): 1,474 to 2,266 s each on 16 vCPUs (AMD EPYC)."]}